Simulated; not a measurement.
{"formula": "CaPd4Al3", "space_group": "R-3m", "property": "optical response and colour of a metal", "method": {"name": "r²SCAN", "program": "dft", "known_error": "In our tests on 21 metals, its reflectance near 633 nm missed the measured one by 4 percentage points in the median, but by 19 to 28 in copper, TiN and AuAl₂, and in an earlier test by 38 in VN."}, "notes": ["The spectrum is that of independent particles, without local fields or spin–orbit coupling. The free electrons' damping isn't calculated, but taken as 0.1 eV. The transitions between bands are smeared by 0.1 eV, and their lifetimes, which would smooth peaks and dips, are left out.", "A reflectance is a flat surface's at normal incidence, and the colour is that of its mirror reflection in daylight. They and ε are means over polarisations. The film is free-standing and has that mean ε, and the sunlight is AM1.5G. The sphere is far smaller than the wavelength, and a value for a range is a mean over photon energy.", "The lowest plasmon is taken as the first energy at which ε₁ rises through zero with an ε₂ under 2, or under 5 if that zero is sharp. The strongest peak of energy loss can lie far higher. Over 8 eV ε₁ often grazes zero, so the plasmon can be many eV wide, and another zero could have counted. Its energy hasn't been tested against measurement."], "values": {"unscreened_plasma_energy_of_free_electrons_eV": 5.82, "least_unscreened_plasma_energy_over_polarisations_eV": 4.95, "polarisation_of_plasmon_and_onset": "across c", "lowest_plasmon_eV": 14.43, "interband_onset_eV": null, "reflectance_percent": {"450 nm": 51, "550 nm": 66, "633 nm": 69, "650 nm": 70}, "permittivity_at_633_nm": {"ε1": -8.2, "ε2": 11}, "interband_ε2": {"0.5 eV": 93, "0.75 eV": 36, "1 eV": 19, "1.25 eV": 13, "1.5 eV": 13, "2 eV": 10, "3 eV": 4.8, "5 eV": 5.1}, "plasmonic_quality_−ε1/ε2_at_633_nm": 0.75, "colour_CIELAB": {"L*": 85, "a*": -2, "b*": 14, "C*": 14}, "sunlight_absorbed_by_an_opaque_piece_percent": 30, "daylight_through_a_10_nm_film_percent": 39, "width_of_hyperbolic_range_eV": 0.0, "absorption_of_a_small_sphere_in_water_um2_per_um3": {"400 to 700 nm": 35, "700 to 1350 nm": 4.5}, "mean_interband_ε2_from_800_to_2500_nm": 28}, "structure": {"cell": {"a": 4.313, "c": 25.147}, "sites": [["Ca", "3a", 0, 0, 0], ["Pd", "6c", 0, 0, 0.1329], ["Pd", "6c", 0, 0, 0.4035], ["Al", "3b", 0, 0, 0.5], ["Al", "6c", 0, 0, 0.2393]], "relaxed_in": "r²SCAN", "starting_structure": "a calculated one from the Alexandria database"}, "ground_state": {"method": "r²SCAN", "program": "dft", "energy_above_hull_meV_per_atom": 61, "magnetic_order": "none"}, "notes_on_the_results": {"notes": ["The free electrons' plasma energy is 5.82 eV (6.2 across c and 5.0 along c). The plasmon is given for light polarised across c, where the crystal conducts best. That polarisation's ε₁ first rises through zero at 3.04 eV, but with an ε₂ of 4.0 that is too damped to count as a plasmon. With such a loss a zero counts only if its width is under a fifth of its energy, and this one's width is 1.22 eV. The lowest zero that is sharp, or has little loss, is the plasmon at 14.43 eV.", "Up to 8 eV, the mean ε₂ of the transitions between bands has a local peak of 7.5 at 4.2 eV. For light polarised across c, the ε₂ of the transitions between bands is already over 1 at 0.3 eV, the lowest energy that is looked at, so no onset is given. A clear window, in which it stays under 1 just above the plasmon, is looked for only where the plasmon lies under 5 eV.", "At 633 nm, by axis, ε is −11 + 6.7i across c and −1.6 + 20i along c. Depending on the polarisation, it reflects 77% across c and 55% along c, a contrast of 22 points.", "Between 0.5 and 5 eV, a small sphere of it in water absorbs with its most prominent peak at 2.75 eV, where its cross-section for each volume is 55 μm² per μm³ and ε is −2.3 + 3.9i for the polarisation that absorbs most. By 5 eV that cross-section has risen further, to 74. The sphere's plasmon needs ε₁ near −3.5 and a small ε₂.", "From 4.30 eV to 6.56 eV, ε₁ is negative for one polarisation and positive for another, and that is the widest of several such stretches. But to count as hyperbolic it has to be larger in size than ε₂ in both, and no such range is 0.05 eV wide. Within that stretch it comes nearest at 4.92 eV, where ε is −1.2 + 5.7i across c and 1.1 + 4.5i along c."]}, "run_times": {"this_property": ["r²SCAN single point with independent-particle optics (8 atoms, 500 k-points, 113 bands, k·p interpolation between the k-points): 75 s on 4 vCPUs (Intel Xeon)."]}}